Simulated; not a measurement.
{"formula": "SrAgAs", "space_group": "P6_3/mmc", "property": "band gap under pressure", "method": {"name": "r²SCAN, from cells of slightly less and more volume with the shape and atoms relaxed, at 0 K", "program": "dft", "known_error": "In our tests of r²SCAN on nine mostly stiff crystals without moments, the gap's dE/d ln V was on average 1.0 eV from the measured one and its dE/dP 7 meV per GPa, though a soft crystal's error per GPa can be many times that."}, "caution": "The crystal's structure or ground state is in some doubt; see the notes after the results.", "structure": {"cell": {"a": 4.537, "c": 8.382}, "sites": [["Sr", "2a", 0, 0, 0], ["Ag", "2c", "1/3", "2/3", 0.25], ["As", "2d", "1/3", "2/3", 0.75]], "relaxed_in": "r²SCAN", "starting_structure": "a calculated one from the Open Quantum Materials Database"}, "values": {"gap_slope_with_pressure_meV_per_GPa": 63.7, "gap_slope_with_log_volume_eV": -3.3, "least_direct_gap_slope_with_log_volume_eV": -3.3, "hydrostatic_bulk_modulus_GPa": 51.8}, "ground_state": {"method": "r²SCAN", "program": "dft", "energy_above_hull_meV_per_atom": 0, "band_gap_eV": 0.1, "magnetic_order": "none"}, "notes_on_the_results": {"notes": ["With 1% less and more volume (steps of 0.01 in ln V), and the shape and atoms relaxed, the pressure changes by +0.53 and −0.51 GPa, which is a bulk modulus of 51.8 GPa. Each 1% of volume changes a by 0.22% and c by 0.57%.", "The r²SCAN gap changes by +33 meV when squeezed and by −33 meV when stretched, so dE/d ln V is −3.30 eV and dE/dP is 63.7 meV per GPa.", "The gap stays direct, so the least direct gap has nearly the same slope.", "The remaining notes are on the crystal's structure and ground state.", "The crystal's relaxation began in space group P6_3mc with 6 atoms in the primitive cell, and ended within 0.03 Å of the higher symmetry of space group P6_3/mmc.", "Learned potentials relaxed some other structures of this formula and put them higher, and DFT didn't calculate them, so one may still be lower.", "In r²SCAN, a gap as narrow as this crystal's is often half the real one, or less."]}, "run_times": {"this_property": ["r²SCAN relaxation in a fixed cell, 5 runs (6 atoms, 320 k-points, 1 step): 12 to 16 s each on 4 vCPUs (Intel Xeon), summing to 70 s.", "r²SCAN single point with band energies, 2 runs (6 atoms): 15 s (196 k-points, bands at 90 k-points) and 15 s (320 k-points, bands at 147 k-points) on 4 vCPUs (Intel Xeon).", "Together these used 6.7 vCPU-minutes."]}}